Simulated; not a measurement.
{"formula": "K2U2O7", "space_group": "P2_1/c", "property": "orbital make-up of the electronic states", "method": {"name": "r²SCAN, with Löwdin's projections of the states", "program": "our DFT code", "known_error": "In our tests on 61 crystals, our DFT code and VASP agreed within 0.05 eV on a centre and 1 point on a share nine times in ten, but another choice of orbitals often changes a share by 10 to 60% of itself, and typically moves a centre by 0.1 eV, or by 0.3 for an early metal's d and 0.7 for a metal's p."}, "notes": ["Our DFT code projects the states on free atoms' orbitals, made orthogonal by Löwdin's method, and our own script averages over energy, so counts and shares are approximate.", "A shell's centre is the mean energy of the middle 80% of its filled states, over all its element's atoms, and its marks are the means around their 10% and 90% points. Its count includes its share of the bonds, so a formally empty shell has one too.", "What a shell has below the lowest energy that is counted, as in the 2s bands of N, O and F, is left out, so its count can be short.", "Energies are from the valence-band top, and states are counted down to −12 eV, or −17 for K 3p. A shell may have gaps between its marks, so its centre is a mean and needn't be a level. Weight in a distant band can pull a mark far out, and the centre too.", "In reality the 5f states of U are much changed by spin–orbit coupling and by correlation, which are left out, so their figures are only a rough guide.", "The shares of the highest filled and the lowest empty state are means over any states that are degenerate with them. Those within 0.3 eV can differ, since a flatter band nearby can outweigh that state.", "The rest of the states lies in shells that aren't named, such as most elements' outer s, or in no orbital, as between the atoms. Most metals' empty p shells aren't projected on, so their neighbours' counts and shares take in part of that weight.", "The d shell of U is wide enough to take in part of the neighbours' states, so its weight in the filled states can be too high.", "The remaining notes are on the crystal's structure and ground state.", "Where empty 5f levels set the gap, that in r²SCAN can be far narrower than a hybrid functional's, and we haven't tested it against measurement.", "With spin–orbit coupling a gap in r²SCAN is usually too narrow, so it needn't be nearer the real one than the gap without."], "caution": "The crystal's structure or ground state is in some doubt; see the notes after the results.", "structure": {"cell": {"a": 7.02, "b": 8.006, "c": 6.972, "beta": 109.76}, "sites": [["K", "4e", 0.4941, 0.1191, 0.2287], ["U", "4e", 0.0064, 0.6228, 0.7776], ["O", "2a", 0, 0, 0], ["O", "4e", 0.0173, 0.6383, 0.1098], ["O", "4e", 0.2748, 0.1376, 0.8155], ["O", "4e", 0.2876, 0.6202, 0.8713]], "relaxed_in": "r²SCAN", "starting_structure": "a measured one from the Crystallography Open Database"}, "values": {"filled_shells": {"K 3p": {"electrons_per_atom": 6.0, "centre_eV": -11.65, "lower_mark_eV": -12.0, "upper_mark_eV": -11.4}, "U 6d": {"electrons_per_atom": 1.7, "centre_eV": -3.4, "lower_mark_eV": -4.1, "upper_mark_eV": -2.3}, "U 5f": {"electrons_per_atom": 2.5, "centre_eV": -2.02, "lower_mark_eV": -3.2, "upper_mark_eV": -0.7}, "O 2p": {"electrons_per_atom": 4.5, "centre_eV": -2.42, "lower_mark_eV": -3.8, "upper_mark_eV": -0.8}}, "shares_within_0.3_eV_of_the_valence_band_top_percent": {"O 2p": 74, "U 5f": 17, "the rest": 10}, "shares_within_0.3_eV_of_the_conduction_band_bottom_percent": {"U 5f": 98, "O 2p": 1}, "shares_of_the_highest_filled_state_percent": {"O 2p": 70, "U 5f": 19, "the rest": 11}, "shares_of_the_lowest_empty_state_percent": {"U 5f": 97, "U 6d": 1, "the rest": 1}}, "ground_state": {"method": "r²SCAN", "program": "our DFT code", "energy_above_hull_meV_per_atom": 0, "magnetic_order": "none"}, "notes_on_the_results": {"notes": ["The highest energy at which K 3p holds most of the states is −11.25 eV, and the next band begins 6.60 eV above that.", "The remaining notes are on the crystal's structure and ground state.", "Its volume ends 5% larger than in the measured structure from which it began, which is beyond the usual error.", "The crystal's relaxation began in space group P2_1 with 22 atoms in the primitive cell, and ended within 0.03 Å of the higher symmetry of space group P2_1/c."]}, "run_times": {"this_property": ["Our DFT code, r²SCAN single point with density of states (22 atoms, 48 k-points, 567-point k-mesh for the density of states): 2.5 min on 16 vCPUs (AMD EPYC)."]}}